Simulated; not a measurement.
{"formula": "Ba2Cu2NiF12", "space_group": "P-1", "property": "relaxed structure and formation energy", "method": {"name": "r²SCAN+U (U = 3 eV on Cu and 2.4 eV on Ni)", "program": "dft", "known_error": "On oxides, oxysalts and halides of mono- and divalent Cu in our tests, each left out of the fit of its elements' energies, it missed measured formation enthalpies by 0.02 eV per atom on average. Its competing phases and elements may have used one too. Put on one zero, their energies agreed within 0.13 meV per atom in nine of ten, but about one magnetic run in fifty ended in another state."}, "notes": ["A learned potential took the relaxation's first steps, and DFT finished it. No distortion of lower symmetry was looked for, except any that an order of spins or orbitals brings, so the crystal may be unstable against one.", "The hull is built from a list of measured and predicted phases of these elements, in the same method. Most of those were relaxed by a learned potential and then loosely by DFT, which in a few left the potential's cell as it was.", "The energies of the metals with a U, and of O₂, F₂ and Cl₂, each have a shift that is fitted to measured formation enthalpies.", "In our tests on fluorides of Cr and Co, the method favoured the metal's higher valence by about 0.2 eV per metal atom, which bears on the energy above the hull.", "A label such as F1 counts that element's sites, in the structure's order.", "The formation energy is relative to bcc Ba, Cu's fitted energy, Ni's fitted energy and F₂'s fitted energy.", "Our list of phases has no other structure of this formula, so none was compared.", "In our tests on five chlorides and bromides, the gap in r²SCAN with a U was up to 1.5 eV too narrow. We have tested no fluoride, whose gap may be several eV too narrow.", "r²SCAN+U can choose the wrong magnetic order, or give one to a crystal that really has none.", "Where Cu is beyond divalent, the gap and the moments can be false: r²SCAN with a U gave both to LaCuO₃, whose films are paramagnetic metals (Wang et al., arXiv:2504.07369, 2025)."], "caution": "Some of these results are doubtful; see the notes after them.", "structure": {"cell": {"a": 5.252, "b": 6.838, "c": 7.455, "alpha": 63.49, "beta": 70.82, "gamma": 73.84}, "sites": [["Ba", "2i", 0.206, 0.295, 0.2512], ["Cu", "2i", 0.438, 0.7214, 0.3415], ["Ni", "1a", 0, 0, 0], ["F", "2i", 0.0541, 0.7104, -0.0006], ["F", "2i", 0.1102, 0.8829, 0.2662], ["F", "2i", 0.2537, 0.4664, 0.5416], ["F", "2i", 0.3271, 0.8397, 0.5428], ["F", "2i", 0.38, 0.0358, 0.8365], ["F", "2i", 0.474, 0.4041, 0.851]], "relaxed_in": "r²SCAN+U (U = 3 eV on Cu and 2.4 eV on Ni)", "before_relaxation": {"source": "a guess, made by putting other elements into another crystal's structure, and relaxing or resizing it with learned potentials", "space_group": "P-1", "cell": {"a": 5.24, "b": 6.772, "c": 7.411, "alpha": 63.8, "beta": 70.84, "gamma": 73.85}, "sites": [["Ba", "2i", 0.2067, 0.2928, 0.2627], ["Cu", "2i", 0.4447, 0.723, 0.3336], ["Ni", "1a", 0, 0, 0], ["F", "2i", 0.0504, 0.7188, 0.0041], ["F", "2i", 0.1073, 0.8906, 0.2551], ["F", "2i", 0.2492, 0.4655, 0.5385], ["F", "2i", 0.3205, 0.8479, 0.536], ["F", "2i", 0.3712, 0.0249, 0.8464], ["F", "2i", 0.46, 0.4103, 0.8573]]}}, "values": {"formation_energy_eV_per_atom": -2.704, "energy_above_hull_meV_per_atom": 0, "band_gap_eV": 0.42, "gap_is_direct": false, "least_direct_gap_eV": 0.55, "density_g_per_cm3": 5.11, "volume_Å3_per_atom": 13.15, "magnetic_order": "ferrimagnetic", "kind_of_order_is_decided_in_this_method": false, "net_moment_μB_per_formula_unit": 2.0, "dimensions_of_bonding": 3, "is_polar": false, "nearest_neighbours_Å": {"Cu–F": 1.86, "Ni–F": 1.92, "Ba–F": 2.67}, "neighbours": {"Ba": "12 F at 2.67 to 3.24 Å [BaF₁₂ anticuboctahedron; 2 more F at 3.72 Å]", "Cu": "6 F at 1.86 to 1.97 Å [CuF₆ octahedron, angles 82 to 96°]", "Ni": "6 F (2 at 1.92, 2 at 1.98 and 2 at 2.00 Å) [NiF₆ octahedron, angles 87 to 93°]", "F1": "1 Ni at 1.92 Å and 2 Ba at 2.67 and 2.68 Å", "F2": "1 Cu at 1.88 Å, 1 Ni at 2.00 Å (Cu–F–Ni 131°) and 2 Ba at 2.95 and 3.24 Å", "F3": "2 Cu at 1.95 and 1.97 Å (98° apart) and 2 Ba at 2.91 and 2.98 Å", "F4": "1 Cu at 1.87 Å and 3 Ba (1 at 2.90, 1 at 2.93 and 1 at 3.03 Å)", "F5": "1 Cu at 1.88 Å, 1 Ni at 1.98 Å (Cu–F–Ni 135°) and 1 Ba at 2.81 Å", "F6": "1 Cu at 1.86 Å and 2 Ba at 2.70 and 2.71 Å"}, "shortest_distances_of_other_pairs_Å": {"Cu–Cu": 2.95, "Cu–Ni": 3.53, "Ba–Cu": 3.58, "Ba–Ni": 3.83}, "lowest_mixture_of_other_formulas": [{"formula": "BaCuNiF7", "space_group": "C2", "share_of_atoms": 0.471, "formation_energy_eV_per_atom": -2.646, "structure_is_by_analogy": true}, {"formula": "BaCu2F7", "space_group": "C2/c", "share_of_atoms": 0.235, "formation_energy_eV_per_atom": -2.513, "structure_is_by_analogy": true}, {"formula": "Ba3Cu2F12", "space_group": "Pnnm", "share_of_atoms": 0.2, "formation_energy_eV_per_atom": -3.053, "structure_is_by_analogy": true}, {"formula": "BaNiF6", "space_group": "R-3m", "share_of_atoms": 0.094, "formation_energy_eV_per_atom": -2.687, "structure_is_from": "the Materials Project"}], "energy_above_that_mixture_meV_per_atom": -4}, "notes_on_the_results": {"notes": ["The relaxed crystal is itself among the listed phases, one built by analogy with a form of Ba₂Cu₂VF₁₂.", "The magnetic order is undecided, since the lowest states are too close to rank with confidence.", "The gap depends on the order: in r²SCAN+U and on the same k-points, another state, with opposed spins and no net moment, has a gap that is 0.09 eV wider.", "Occupations of the d shells' natural orbitals, out of 1 for each spin, with U = 3 eV on Cu and 2.4 eV on Ni: Cu, majority 0.99 × 5 and minority 0.99 × 3, 0.45, 0.44; Ni, majority 1.00 × 3, 0.96, 0.93 and minority 1.00 × 3, 0.14, 0.10.", "The electrons with a U may settle in several states, and this is the lowest that a search found in this cell.", "The band gap is indirect, from the zone-boundary point k = (0, 0.5, 0) to the zone-boundary point k = (0.5, 0, 0.5). Both edges of the gap belong to the minority spin. The least direct gap within one spin lies at the zone-boundary point k = (0.5, 0.5, 0). Here k is in the reciprocal axes of the conventional cell."]}, "run_times": {"relaxation_and_ground_state": ["The learned potential PET-OMat, first guess at the structure, which DFT may not use (17 atoms): 14 s on 4 vCPUs (Intel Xeon).", "r²SCAN+U single point, 30 runs: from 7 s (17 atoms, 96 k-points, light settings) to 62 s (34 atoms, 105 k-points, spin-polarised) on 16 vCPUs (AMD EPYC), summing to 12 min.", "r²SCAN+U single point, 2 runs (17 atoms, 36 k-points, spin-polarised, light settings): 25 s each on 4 vCPUs (AMD EPYC).", "r²SCAN+U search for the lowest filling of the orbitals, 2 runs (17 atoms, 12 k-points, spin-polarised, light settings): 17 to 35 s each on 4 vCPUs (AMD EPYC).", "r²SCAN+U relaxation, 5 runs: from 12 s (17 atoms, 90 k-points, 2 steps) to 68 s (34 atoms, 48 k-points, spin-polarised, 6 steps) on 16 vCPUs (AMD EPYC), summing to 3.3 min.", "r²SCAN+U single point with band energies, 2 runs (17 atoms, 210 k-points, spin-polarised): 38 s (bands at 36 k-points) and 57 s (bands at 316 k-points) on 16 vCPUs (AMD EPYC).", "Together these used 4.5 vCPU-hours."]}}